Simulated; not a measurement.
{"formula": "TlV3O6(SeO3)2", "space_group": "P6_3", "property": "spin–orbit splittings at the band edges", "method": {"name": "r²SCAN with spin–orbit coupling", "program": "dft", "known_error": "In our tests on 11 semiconductors with no atom heavier than tellurium, r²SCAN's split-off energies were typically 5% under the measured ones (in Carrier and Wei, arXiv:cond-mat/0403409), while its gaps are usually too narrow, and its spin splittings have had only one test against measurement (Sakano et al., arXiv:1205.3005)."}, "notes": ["The bands, and so the gap, were made self-consistent with spin–orbit coupling, with no atom moved.", "Coordinates of k are in the reciprocal axes of the conventional cell.", "The remaining notes are on the crystal's structure and ground state.", "In our tests on thirteen oxides of pentavalent V, the gap in r²SCAN was from 13% narrower than the measured one to 30% wider, and more often wider."], "caution": "The crystal's structure or ground state is in some doubt; see the notes after the results.", "values": {"r²SCAN_gap_without_the_coupling_eV": 2.84, "r²SCAN_gap_with_the_coupling_eV": 2.82, "valence_top_at": "near k = (0.33, 0.33, 0.17)", "conduction_bottom_at": "near k = (0, 0, 0.33)", "valence_spin_splitting_meV": 0, "conduction_spin_splitting_meV": 11, "conduction_spin_splitting_coefficient_α_eV_Å": 0.06}, "structure": {"cell": {"a": 7.096, "c": 11.607}, "sites": [["Tl", "2b", "1/3", "2/3", -0.0379], ["V", "6c", 0.1233, 0.334, 0.3203], ["Se", "2a", 0, 0, 0.1013], ["Se", "2b", "1/3", "2/3", 0.5438], ["O", "6c", 0.0801, 0.5383, 0.2956], ["O", "6c", 0.1174, 0.8662, 0.1653], ["O", "6c", 0.1224, 0.8699, 0.8529], ["O", "6c", 0.1983, 0.7825, 0.4813]], "relaxed_in": "r²SCAN", "starting_structure": "a measured one from the Crystallography Open Database"}, "ground_state": {"method": "r²SCAN", "program": "dft", "energy_above_hull_meV_per_atom": 0, "magnetic_order": "none"}, "notes_on_the_results": {"notes": ["Without the coupling, neither edge is a threefold level that lies clear of the other bands, so no split-off energy is given.", "Spins at the valence edge: the band's two branches lie within 1 meV of each other. The edge is a valley away from the k-points at which time reversal makes them meet, so it has no linear coefficient.", "Spins at the conduction edge: the band's two branches lie 11 meV apart. The edge lies 0.090 Å⁻¹ from A, where time reversal makes them meet, and 2.7 meV lower than the band there. Near A they part by 2αk, with a linear coefficient α of 0.06 eV Å along [0 0 1] and next to nothing across it. The spins keep mostly to one axis, along [0 0 1]. Their component along it makes up 100% of their squared length, with each direction of k weighted by its splitting squared. Rashba's pattern makes up 0% of the spins' squared length, with the same weights.", "The remaining notes are on the crystal's structure and ground state.", "The crystal's relaxation moved far from the starting structure."]}, "run_times": {"this_property": ["r²SCAN+SOC single point with band energies (36 atoms, 32 k-points, with a search for the band edges over many further k-points): 2.1 min on 16 vCPUs (AMD EPYC)."]}}